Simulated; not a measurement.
{"formula": "Mn3Co4Ge", "space_group": "I4/mmm", "property": "plasma frequency and Fermi velocity", "method": {"name": "r²SCAN", "program": "The DFT code and BoltzTraP2 26.3.1", "known_error": "In our tests on 28 metals, its plasma frequencies missed the measured ones by 13% in the median and were mostly too high, most of all in the magnets Fe and FeSn, at 1.7 and 2.6 times the measured."}, "notes": ["BoltzTraP2 interpolated the bands from 1237 irreducible k-points. The sums over the Fermi surface are at 300 K, without spin–orbit coupling. The plasma frequency is Drude's, unscreened. All electrons are taken to have one mean free path λ, which isn't calculated. Correlations that make electrons heavier are left out.", "These are the figures of the magnetic order that is given, and can change much with that order.", "The remaining notes are on the crystal's structure and ground state.", "r²SCAN puts the magnetic metals Cr, Fe and Co too low in energy beside many of their compounds, so one that has been made can seem unstable, most of all where that element is among its competing phases.", "r²SCAN can give a metal moments that are too large, or that the real one lacks, and can choose the wrong order.", "r²SCAN's large moments on Mn made several metals' volumes over 5% too large in our tests."], "structure": {"cell": {"a": 4.016, "c": 11.394}, "sites": [["Mn", "2a", 0, 0, 0], ["Mn", "4e", 0, 0, 0.251], ["Co", "8g", 0, 0.5, 0.1255], ["Ge", "2b", 0, 0, 0.5]], "relaxed_in": "r²SCAN", "starting_structure": "a calculated one from the Alexandria database"}, "values": {"plasma_frequency_eV": 2.82, "rms_fermi_velocity_1e5_m_per_s": 2.28, "resistivity_times_mean_free_path_1e-16_ohm_m2": 16.9, "lowest_plasma_frequency_eV": 2.74, "highest_plasma_frequency_eV": 2.95, "resistivity_times_mean_free_path_along_best_axis_1e-16_ohm_m2": 16.7, "resistivity_times_mean_free_path_along_worst_axis_1e-16_ohm_m2": 17.4, "spin_polarisation_of_current_percent": 98}, "ground_state": {"method": "r²SCAN", "program": "dft", "energy_above_hull_meV_per_atom": 37, "magnetic_order": "ferromagnetic"}, "notes_on_the_results": {"notes": ["The plasma frequency is 2.74 eV in the ab plane and 2.95 along c, with a root mean square of 2.82.", "The resistivity times λ is 16.7 × 10⁻¹⁶ Ω m² in the ab plane and 17.4 along c, with a harmonic mean of 16.9.", "The mean plasma frequency is 2.81 eV for the majority spin and 0.24 eV for the minority spin, which add in squares. In these sums the two spins have 0.65 and 0.03 states per eV and atom, with root-mean-square velocities of 2.32 and 1.01 × 10⁵ m/s. With one relaxation time, the current's spin polarisation is 98%, in favour of the majority spin."]}, "run_times": {"this_property": ["r²SCAN single point with band energies, 10 runs (8 atoms, 864 k-points, spin-polarised): from 10 s (bands at 87 k-points) to 23 s (bands at 412 k-points) on 16 vCPUs (AMD EPYC), summing to 2.8 min.", "BoltzTraP2, band interpolation and Boltzmann transport, 4 runs (8 atoms, 13 bands): from 4 s (87 irreducible k-points) to 13 s (1,237 irreducible k-points) on 4 vCPUs (AMD EPYC), summing to 30 s.", "Together these used 47 vCPU-minutes."]}}